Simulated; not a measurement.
{"formula": "RbBaScSi3O9", "space_group": "P2_1/c", "property": "point defect", "of": {"defect": "Zr on Sc's site"}, "method": {"name": "HSE06 supercell at one k-point, with the atoms held where r²SCAN left them after a search in PBEsol, and corrected for its size", "program": "VASP 6.6.1, with our DFT code for the band gap and the permittivities, and pydefect 0.10.1 for the correction"}, "notes": ["Charges from +1 to −1 were calculated, in a supercell of 120 atoms whose images lie 12.4 Å apart. There, at one mean-value k-point, away from Γ, VASP relaxed ten defect structures with PBEsol, and then, with r²SCAN, the best at each charge that the defect held. A relaxation stops, often at its first step in the second functional, once it is predicted to gain under 4 meV more in the first or 8 meV in the second, and that gain is counted. One that runs out of steps may have up to 50 meV left. The size correction (after Kumagai and Oba) uses a static permittivity of 8.5 to 10.1 by axis.", "Only the nearest neighbours are listed, so longer bonds may be left out.", "The remaining notes are on the crystal's structure and ground state.", "The gap in r²SCAN is typically 20 to 30% too narrow, by our tests."], "caution": "Some of these results are doubtful; see the notes after them.", "values": {"host_band_gap_eV": 6.5, "stable_charges": [1, 0], "further_charges_may_be_stable": true, "transition_levels": [{"charges": "+1/0", "above_valence_band_eV": null, "below_conduction_band_eV": null}]}, "structure": {"cell": {"a": 6.97, "b": 10.226, "c": 13.758, "beta": 120.36}, "sites": [["Rb", "4e", 0.1648, 0.0537, 0.4207], ["Ba", "4e", 0.1711, 0.0588, 0.9122], ["Sc", "4e", 0.4777, 0.5039, 0.7343], ["Si", "4e", 0.1155, 0.2482, 0.6229], ["Si", "4e", 0.2503, 0.7465, 0.816], ["Si", "4e", 0.3698, 0.7357, 0.058], ["O", "4e", 0.0092, 0.2478, 0.2067], ["O", "4e", 0.0998, 0.7149, 0.0048], ["O", "4e", 0.1939, 0.1072, 0.1107], ["O", "4e", 0.2408, 0.6297, 0.7364], ["O", "4e", 0.2793, 0.1275, 0.6536], ["O", "4e", 0.3014, 0.6069, 0.295], ["O", "4e", 0.4097, 0.706, 0.9498], ["O", "4e", 0.44, 0.6132, 0.5899], ["O", "4e", 0.4945, 0.1252, 0.352]], "relaxed_in": "r²SCAN", "starting_structure": "a measured one from the Crystallography Open Database"}, "ground_state": {"method": "r²SCAN", "program": "our DFT code", "energy_above_hull_meV_per_atom": 0, "magnetic_order": "none"}, "notes_on_the_results": {"notes": ["VASP then ran HSE06 on two of the defect's structures and on the perfect cell, with the atoms held. Those are the states that were stable in r²SCAN or might become so, with any other spin that lay lowest in PBEsol but that neither of the two could hold, and the hybrid hasn't tested any other charge. The valence-band top is the perfect cell's highest level, moved by r²SCAN's step from its k-point to the true top, and the gap of 6.5 eV is HSE06's by our DFT code.", "As the Fermi level rises through the gap, the defect's charge goes from +1 to 0. (+1/0) isn't settled: at a charge of 0, the study in r²SCAN, with self-interaction taken out, traps its electron, and the hybrid binds it less than that study does, and by under 0.6 eV if at all, on a structure from that study. It isn't known whether the defect can turn negative.", "Counting from the valence-band top, the study from r²SCAN's energies, in the same gap, has (+1/0) at 5.10 eV. That study's energy at a charge of 0 isn't plain r²SCAN's, whose self-interaction tends to spread a carrier. The trapped electron's energy is taken from its orbital, as calculated in the same structure without that carrier. Not all of that study's levels are settled.", "At a charge of +1, it has 6 O at 2.03 to 2.14 Å, where Sc had 6 O at 2.05 to 2.18 Å.", "With self-interaction taken out, the study in r²SCAN traps an electron 1.40 eV from the conduction-band bottom, at a charge of 0. Methods can differ by half an eV or more on such a carrier, even on one structure.", "Where Zr has a partly filled d or f shell, its levels are less sure, since its structures and spins come from semilocal functionals, and a hybrid too can misplace such a shell. At a charge of −1 the extra electrons spread widely from each of the search's usual starting structures that settled in PBEsol, whose conduction band lies too low. So four distorted starting structures were relaxed again at a k-point where that band lies 0.42 eV higher. None gave a settled structure with those electrons localised in the gap. A DX centre isn't ruled out.", "These further numbers aren't settled. A state at a charge of 0 isn't counted, since a carrier is bound less than in r²SCAN with its self-interaction taken out. If it is counted, then by HSE06's own states, at +1 and 0, (+1/0) lies 0.45 eV below the conduction-band bottom.", "No starting structure put a second electron into the first one's distortion, so a state with two may lie lower than any here, which would deepen its level or add one.", "HSE06 often makes so wide a gap too narrow, by a few tenths of an eV or, in the widest, by over 2 eV, so levels may lie further from one edge or both than is given, and one just inside the true gap may be missed."], "on_the_method": {"known_error": "Twenty donors' levels were 0.13 eV from measured ones on average, but the eight deeper than 0.1 eV were 0.3 off and the worst 1.2."}}, "run_times": {"this_property": ["Our DFT code, r²SCAN single point (60 atoms, 12 k-points): 15 s on 16 vCPUs (Intel Xeon).", "Our DFT code, HSE06 single point with band energies (60 atoms, 8 k-points, bands at 1 k-point): 5.2 min on 32 vCPUs (Intel Xeon).", "Our DFT code, r²SCAN single point with band energies (60 atoms, 36 k-points, bands at 4 k-points): 16 s on 16 vCPUs (AMD EPYC).", "Our DFT code, r²SCAN DFPT Γ-point phonons, permittivity and Born charges with their ground state (60 atoms, 12 k-points, further k-points of its own for the field's response): 4.9 min on 16 vCPUs (Intel Xeon).", "pydefect, finite-size charge corrections, 16 runs: 2 to 3 s each on 4 vCPUs, summing to 36 s.", "Its runs, timed or not, include those on the perfect crystal, and the semilocal search for the defect's structures."]}}